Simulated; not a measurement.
{"formula": "MgZnF4", "space_group": "Pnc2", "property": "effective masses", "method": {"name": "r²SCAN without spin–orbit coupling or phonons, as the bare bands' conductivity masses, averaged over each edge's carriers at 300 K", "program": "The DFT code and BoltzTraP2 26.3.1", "known_error": "In our tests against HSE06 with spin–orbit coupling, r²SCAN's mean masses were 8% off for the electrons of 12 semiconductors and 13% off for the holes of nine, which were mostly too light."}, "notes": ["A carrier's mass is the harmonic mean over directions.", "The distance to the next band is the least at one k-point, among the states within 0.1 eV of the edge.", "Values are capped at 50 mₑ. A heavier mass is only rough, and the interpolation's noise can make it far too light.", "Coordinates of k are in the reciprocal axes of the conventional cell.", "The remaining notes are on the crystal's structure and ground state.", "The gap of a halide in r²SCAN is typically 25 to 35% too narrow, by our tests."], "values": {"electron_mass_mₑ": 0.52, "electron_masses_by_direction_mₑ": {"along c": 0.51, "along a": 0.52, "along b": 0.54}, "electron_density_of_states_mass_mₑ": 0.52, "effective_density_of_conduction_states_at_300_K_per_cm3": 9.3e+18, "conduction_bottom_at": "Γ", "distance_to_the_next_conduction_band_eV": 4.18, "hole_mass_mₑ": 2.8, "hole_masses_by_direction_mₑ": {"along c": 1.3, "along b": 3.8, "along a": "over 50"}, "hole_density_of_states_mass_mₑ": 5.8, "effective_density_of_valence_states_at_300_K_per_cm3": 3.5e+20, "valence_top_at": "zone-boundary point k = (0.5, 0, 0)", "distance_to_the_next_valence_band_eV": 0.15}, "structure": {"cell": {"a": 5.096, "b": 4.63, "c": 5.606}, "sites": [["Mg", "2a", 0, 0, 0], ["Zn", "2b", 0.5, 0, 0.3183], ["F", "4c", 0.1631, 0.2331, 0.2685], ["F", "4c", 0.3268, 0.7276, 0.5407]], "relaxed_in": "r²SCAN", "starting_structure": "a calculated one from the Alexandria database"}, "ground_state": {"method": "r²SCAN", "program": "dft", "energy_above_hull_meV_per_atom": 6, "magnetic_order": "none"}, "notes_on_the_results": {"notes": ["Holes, whose edge lies at the zone-boundary point k = (0.5, 0, 0): 1.26 mₑ along c, 3.81 along b and 280 along a, with a harmonic mean of 2.83. Their density-of-states mass, with all bands and valleys, is 5.78 mₑ. At the edge's own wavevector, the next band lies 0.23 eV lower. Among the states within 0.1 eV of the edge, that vertical distance falls to about 0.15 eV."]}, "run_times": {"this_property": ["r²SCAN single point with band energies (12 atoms, 72 k-points, bands at 84 k-points): 17 s on 4 vCPUs (AMD EPYC).", "r²SCAN single point with band energies, 4 runs (12 atoms, 72 k-points): from 11 s (bands at 320 k-points) to 16 s (bands at 249 k-points) on 16 vCPUs (AMD EPYC), summing to 54 s.", "BoltzTraP2, band interpolation and Boltzmann transport (12 atoms, 3 bands, 586 irreducible k-points): 6 s on 4 vCPUs (Intel Xeon).", "Together these used 16 vCPU-minutes."]}}